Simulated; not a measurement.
{"formula": "ZrGa3", "space_group": "I4/mmm", "property": "pair of antisites", "of": {"defect": "Ga and Zr on each other's sites", "charge": 0}, "method": {"name": "r²SCAN supercell, relaxed in a fixed cell", "program": "dft", "known_error": "It wasn't checked against measurement; in our tests larger cells changed it by up to 0.52 eV, and may change it by more where the two atoms aren't neighbours or leave their sites."}, "notes": ["Two nearby atoms of unlike elements, from among Ga and Zr, were exchanged in a supercell of 72 atoms that repeats every 11.9 Å, and all atoms were relaxed in the fixed cell.", "An element's sites are numbered in the order in which the structure lists them."], "values": {"energy_to_exchange_two_nearby_atoms_eV": 2.39}, "structure": {"cell": {"a": 3.951, "c": 17.465}, "sites": [["Zr", "4e", 0, 0, 0.1184], ["Ga", "4c", 0, 0.5, 0], ["Ga", "4d", 0, 0.5, 0.25], ["Ga", "4e", 0, 0, 0.3767]], "relaxed_in": "r²SCAN", "starting_structure": "a calculated one from the Materials Project"}, "ground_state": {"method": "r²SCAN", "program": "dft", "energy_above_hull_meV_per_atom": 0, "magnetic_order": "none"}, "notes_on_the_results": {"notes": ["The cheapest pair is Ga3–Zr (2.80 Å), whose exchange takes 2.39 eV.", "The mean distance to the atoms that were nearest to each site goes from 2.89 to 2.98 Å with Zr on Ga3's site (3 Zr and 9 Ga, which end at 2.77 to 3.27 Å) and from 2.90 to 2.95 Å with Ga on Zr's site (11 Ga and 1 Zr, which end at 2.56 to 3.50 Å). Those atoms are each site's nearest before the swap, and needn't be so afterwards. The distances that shorten by 0.4 Å or more, to under 3.6 Å, are 2 Ga–Ga from 3.03 to 2.61 Å and 2 Ga–Zr from 3.95 to 3.51 Å. One Ga atom moves by 0.8 Å.", "The final run's finer k-points raised the swap's energy by 0.26 eV, which is included. A learned potential (PET-OMat) gave DFT its first guesses, and found no other low minimum by pushing the atoms around this pair, leaving aside any in which it goes back. Also relaxed: Ga2–Zr (3.03 Å), 0.82 eV higher. That comparison is only on the relaxation's coarser k-points. A further pair was relaxed only with that potential, which puts Ga1–Zr (2.86 Å) higher, though it can misrank them."]}, "run_times": {"this_property": ["The learned potential PET-OMat, relaxations of a supercell with an antisite pair (72 atoms, 3 defect positions): 42 s on 16 vCPUs (AMD EPYC).", "r²SCAN relaxation in a fixed cell, 3 runs (72 atoms, 16 k-points): from 60 s (4 steps) to 67 s (7 steps) on 16 vCPUs (AMD EPYC), summing to 3.2 min.", "r²SCAN single point, 5 runs (72 atoms): from 68 s (16 k-points, spin-polarised) to 4.0 min (5×5×5 k-mesh) on 16 vCPUs (AMD EPYC), summing to 9.9 min.", "r²SCAN single point, 2 runs (8 atoms): 8 s (144 k-points) and 18 s (1,125 k-points) on 4 vCPUs (AMD EPYC).", "Together these used 3.7 vCPU-hours.", "Its runs, timed or not, include those on the perfect crystal."]}}